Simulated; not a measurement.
{"formula": "C14H20N2O3S", "space_group": "P-1", "property": "spin–orbit splittings at the band edges", "method": {"name": "r²SCAN with spin–orbit coupling", "program": "dft", "known_error": "In our tests on 11 semiconductors with no atom heavier than tellurium, r²SCAN's split-off energies were typically 5% under the measured ones (in Carrier and Wei, arXiv:cond-mat/0403409), while its gaps are usually too narrow, and its spin splittings have had only one test against measurement (Sakano et al., arXiv:1205.3005)."}, "notes": ["The bands, and so the gap, were made self-consistent with spin–orbit coupling, with no atom moved.", "The crystal has an inversion, which with time reversal keeps every level twofold, so no band's spins are split.", "Coordinates of k are in the reciprocal axes of the conventional cell.", "The remaining notes are on the crystal's structure and ground state.", "In a crystal of molecules, the gap in r²SCAN+rVV10 was typically 35 to 45% narrower than by G₀W₀ in our tests."], "structure": {"cell": {"a": 6.533, "b": 10.461, "c": 10.923, "alpha": 101.83, "beta": 101.16, "gamma": 92.02}, "sites": [["C", "2i", 0.0023, 0.3446, 0.4244], ["C", "2i", 0.0259, 0.1067, 0.4081], ["C", "2i", 0.0352, 0.2169, 0.3344], ["C", "2i", 0.0985, 0.7562, 0.198], ["C", "2i", 0.1365, 0.8119, 0.7864], ["C", "2i", 0.1158, 0.8581, 0.1359], ["C", "2i", 0.238, 0.7546, 0.3115], ["C", "2i", 0.2525, 0.2323, 0.304], ["C", "2i", 0.2715, 0.9607, 0.1875], ["C", "2i", 0.289, 0.1802, 0.1678], ["C", "2i", 0.397, 0.8543, 0.361], ["C", "2i", 0.4156, 0.9565, 0.2993], ["C", "2i", 0.44, 0.2204, 0.9879], ["C", "2i", 0.4438, 0.5024, 0.7682], ["H", "2i", -0.0216, 0.6766, 0.1566], ["H", "2i", 0.0129, 0.4286, 0.3811], ["H", "2i", 0.0093, 0.8611, 0.0474], ["H", "2i", 0.0256, 0.0096, 0.3485], ["H", "2i", 0.1183, 0.8877, 0.5551], ["H", "2i", 0.1306, 0.7369, 0.8422], ["H", "2i", 0.127, 0.9075, 0.8473], ["H", "2i", 0.1528, 0.6648, 0.5536], ["H", "2i", 0.1188, 0.3612, 0.5135], ["H", "2i", 0.156, 0.1205, 0.4902], ["H", "2i", 0.2251, 0.6747, 0.3594], ["H", "2i", 0.2883, 0.8124, 0.7585], ["H", "2i", 0.32, 0.1826, 0.9022], ["H", "2i", 0.3226, 0.5257, 0.8233], ["H", "2i", 0.4187, 0.5422, 0.6823], ["H", "2i", 0.4557, 0.3968, 0.7451], ["H", "2i", 0.4642, 0.8585, 0.9916], ["H", "2i", 0.4589, 0.9667, 0.6632], ["H", "2i", 0.507, 0.8516, 0.4483], ["H", "2i", 0.4641, 0.6995, 0.0276], ["O", "2i", 0.1562, 0.4407, 0.2133], ["O", "2i", 0.2781, 0.4737, 0.0195], ["O", "2i", 0.4072, 0.2769, 0.3852], ["N", "2i", 0.2908, 0.0584, 0.1194], ["N", "2i", 0.3449, 0.2683, 0.0985], ["S", "2i", 0.3128, 0.4282, 0.1364]], "relaxed_in": "r²SCAN+rVV10", "starting_structure": "a measured one from the Crystallography Open Database"}, "values": {"r²SCAN_gap_without_the_coupling_eV": 3.09, "r²SCAN_gap_with_the_coupling_eV": 3.09, "valence_top_at": "near k = (0, 0.46, 0)", "conduction_bottom_at": "near k = (0.37, −0.13, 0.12)", "valence_spin_splitting_meV": 0, "valence_spin_splitting_coefficient_α_eV_Å": 0, "conduction_spin_splitting_meV": 0, "conduction_spin_splitting_coefficient_α_eV_Å": 0}, "ground_state": {"method": "r²SCAN+rVV10", "program": "dft", "energy_above_hull_meV_per_atom": 197, "magnetic_order": "none"}, "notes_on_the_results": {"notes": ["Without the coupling, neither edge is a threefold level that lies clear of the other bands, so no split-off energy is given.", "The remaining notes are on the crystal's structure and ground state.", "Its volume ends 8% smaller than in the measured structure from which it began. The calculation leaves out thermal and zero-point expansion."]}, "run_times": {"this_property": ["r²SCAN single point, 2 runs (80 atoms): 6 s (16 k-points) and 14 s (60 k-points) on 16 vCPUs (AMD EPYC).", "r²SCAN single point with band energies, 2 runs (80 atoms, 16 k-points): 21 s (bands at 45 k-points) and 54 s (bands at 95 k-points) on 16 vCPUs.", "r²SCAN+SOC single point with band energies (80 atoms, 16 k-points, with a search for the band edges over many further k-points): 34 s on 16 vCPUs (AMD EPYC).", "Together these used 34 vCPU-minutes."]}}